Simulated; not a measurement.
{"formula": "HfZrO4", "space_group": "Cmmm", "property": "a dopant's or impurity's charge states, levels and formation energy", "of": {"defect": "As on Zr's site"}, "series": ["Guests on Zr's site in HfZrO4 (Cmmm)", "As on Zr's site in different crystals"], "results": {"r²SCAN": {"method": {"name": "r²SCAN supercell at one k-point, searched from several starting structures in PBEsol, corrected for its size, and set against HSE06's band edges, with the energies of the states that are stable or nearly so from a larger supercell of 144 atoms", "program": "VASP 6.6.1 for the supercells and the alignment of the band edges, and our DFT code for the host's permittivities, gap in HSE06 and competing phases, with our own scripts for the search, the relaxations and the size correction", "known_error": "As it's run here, 16 levels of single donors were 0.12 eV from measured ones on average, or 39% of their mean depth. It gave no value for 4 more, which may be the harder ones. The tests of the method as it's run here weren't blind: the calculation, and our rules for which values count, were refined after results on those cases had been seen, though nothing was fitted to them. With earlier builds and no larger supercell, a blind test missed our pass mark on 20 donors, whose depths were 0.15 eV from measured ones on average (75% of the mean depth). Formation energies were checked only for 8 interstitial 3d metals in Si, and were 0.43 eV (16%) from measured ones on average, and mostly too low.", "formation_energies": "They are VASP's, all lowered by 0.11 eV, which is our DFT code's difference from it on single points at a charge of +1, each with its own elements. That is because VASP's PAW files here are lighter. At a charge of −1 the shifted energy still lies about 0.17 eV below our DFT code's."}, "values": {"host_band_gap_in_HSE06_eV": 5.3, "stable_charges": [1, -1], "transition_levels": [{"charges": "+1/-1", "above_valence_band_eV": 2.7, "below_conduction_band_eV": 2.6}], "formation_energy_with_fermi_level_at_valence_band_top_eV": {"+1": -1.56, "0": 1.65, "-1": 3.84}, "formation_energy_with_fermi_level_in_mid_gap_eV": 1.09, "growth_for_these_energies": {"favours_the_defect": "most", "chemical_potentials_from_elements_at_0_K_eV": {"As": -0.76, "Zr": -8.04}, "in_equilibrium_with": ["the phases into which the crystal would decompose, in its place", "solid As₂O₃ from the Materials Project", "solid Hf₂O(AsO₄)₂ (structure by analogy)", "solid ZrO₂ from the Materials Project", "solid HfO₂ from the Materials Project"]}}, "bader_charges": {"method": "Bader's partition of r²SCAN's density in our DFT code, on VASP's structures and spins, in units of e. They are usually much smaller than formal charges.", "by_the_cell's_charge": {"+1": {"guest": 2.8, "atom_that_it_replaces": 2.72, "nearest_neighbours": [{"element": "O", "count": 6, "mean_charge": -1.3, "in_the_perfect_crystal": -1.36}]}, "−1": {"guest": 1.82, "atom_that_it_replaces": 2.72, "nearest_neighbours": [{"element": "O", "count": 6, "mean_charge": -1.3, "in_the_perfect_crystal": -1.36}]}}}, "second_code": {"method": "Our DFT code repeated the stable states in r²SCAN as single points on VASP's structures and spins, with its own PAW files and its own energies of the elements. It then searched each for a lower electronic state, with the spin free and the atoms held. The structures, the band edges, any change in a larger supercell and any hydrogen-like estimate are taken from the first calculation, so those aren't checked.", "levels_above_valence_band": {"(+1/−1)": {"VASP_eV": 2.7, "dft_eV": 2.79, "difference_as_percent_of_the_gap": 1.6}}, "formation_energy_from_the_elements_in_mid_gap": {"VASP_eV": 8.49, "dft_eV": 8.38, "difference_as_percent": -1.3}, "search_by_charge": {"+1": "It found no state more than 0.05 eV lower.", "−1": "It found no state more than 0.05 eV lower."}}, "g0w0": {"method": "Our DFT code ran G₀W₀ from r²SCAN, without spin–orbit coupling, on the host's own cell, with a k-mesh of 5×3×3, and on the defect's closed shells, with the supercell's 72 sites and one k-point. A closed shell's quasiparticle gives the level with the atoms held, and our own code corrects that for the cell's size, taking its charge as a point. VASP's energy of the relaxation that follows is added where an electron leaves, and subtracted where one arrives. A level that takes several electrons at once is the mean of its steps. These levels weren't converged in the cell's size or checked against measurements, and a d or f level can depend strongly on the functional from which G₀W₀ starts.", "host's_gap_eV": 5.73, "levels": {"(+1/−1)": {"r²SCAN's_level_as_percent_of_HSE06's_gap": 51, "G₀W₀'s_level_above_its_valence_band_eV": 2.91, "as_percent_of_its_gap": 51, "steps": [{"from_charge": 1, "to_charge": 0, "G₀W₀'s_level_with_the_atoms_held_eV": 4.7, "r²SCAN's_relaxation_energy_eV": 1.12, "change_in_a_larger_supercell_eV": 0.01}, {"from_charge": -1, "to_charge": 0, "G₀W₀'s_level_with_the_atoms_held_eV": 1.21, "r²SCAN's_relaxation_energy_eV": 1.05, "change_in_a_larger_supercell_eV": -0.04}]}}}}, "HSE06": {"method": {"name": "HSE06 supercell at one k-point, with the atoms relaxed from where r²SCAN left them after a search in PBEsol, and corrected for its size, with r²SCAN's changes of energy in a larger supercell of 144 atoms", "program": "Our DFT code, after the semilocal runs in VASP 6.6.1, with our own scripts for the search, the relaxations and the size correction", "known_error": "As it's run here, 19 levels of single donors were 0.10 eV from measured ones on average, or 32% of their mean depth. It gave no value for 1 more, which may be the harder ones. The tests of the method as it's run here weren't blind: the calculation, and our rules for which values count, were refined after results on those cases had been seen, though nothing was fitted to them. With an earlier build of VASP, no larger supercell and the atoms held, a blind test missed our pass mark on 20 donors, whose depths were 0.13 eV from measured ones on average (59% of the mean depth)."}, "values": {"host_band_gap_eV": 5.36, "stable_charges": [1, -1], "transition_levels": [{"charges": "+1/-1", "above_valence_band_eV": 2.79, "below_conduction_band_eV": 2.57}]}}, "DD-RSH-CAM": {"method": {"name": "DD-RSH-CAM supercell at one k-point, with the atoms relaxed from where r²SCAN left them after a search in PBEsol, and corrected for its size, with r²SCAN's changes of energy in a larger supercell of 144 atoms", "program": "Our DFT code, after the semilocal runs in VASP 6.6.1, with our own scripts for the search, the relaxations and the size correction", "known_error": "As it's run here, 20 levels of single donors were 0.15 eV from measured ones on average, or 50% of their mean depth, and mostly too deep. The tests of the method as it's run here weren't blind: the calculation, and our rules for which values count, were refined after results on those cases had been seen, though nothing was fitted to them. With an earlier build of VASP, no larger supercell and the atoms held, a blind test missed our pass mark on 17 donors, whose depths were 0.19 eV from measured ones on average (79% of the mean depth)."}, "values": {"host_band_gap_eV": 6.52, "stable_charges": [1, -1], "transition_levels": [{"charges": "+1/-1", "above_valence_band_eV": 3.57, "below_conduction_band_eV": 2.95}]}}}, "agreement": "The functionals r²SCAN, HSE06 and DD-RSH-CAM agree that this defect can turn positive (a donor level) or negative (an acceptor level), and that it is stable at a charge of +1 and −1. A level counts here however deep it is, and needn't dope the crystal. The one level that can be compared is (+1/−1): r²SCAN, HSE06 and DD-RSH-CAM put it 51%, 52% and 55% of the way up their gaps, and differ by 4% of the gap. These results aren't independent: the hybrids start from r²SCAN's structures and spins, or from each other's, and try no other charge, and r²SCAN takes HSE06's band edges.", "formation_energy_from_the_elements_in_mid_gap": {"about": "The guest comes from its element at 0 K, and any atom that it replaces returns to its own, so no compound limits their chemical potentials. The Fermi level is in the middle of HSE06's gap, and each method has its own lowest charge there. The elements have r²SCAN's structures and magnetic orders in each method, but for weak moments and moves worth under 0.05 eV, and any change that r²SCAN found in a larger supercell is added in each. Unless it's noted otherwise, the r²SCAN and rev-vdW-DF2 values are VASP's, shifted by our DFT code's difference from it on single points in r²SCAN. The HSE06 value comes from the same code and supercells as its levels, with no dispersion forces. The rev-vdW-DF2 value comes from single points in VASP on r²SCAN's structures and spins, at each charge within 0.5 eV of the lowest in r²SCAN. HSE06's and rev-vdW-DF2's formation energies haven't been checked against measurements. The charge in mid-gap is +1 in r²SCAN, +1 in HSE06, −1 in rev-vdW-DF2. HSE06's value rests on elemental Zr, and a hybrid is poorly suited to a metal with partly filled d bands.", "r²SCAN": {"program": "VASP, shifted towards our DFT code", "charge": 1, "energy_eV": 8.38}, "HSE06": {"program": "our DFT code", "charge": 1, "energy_eV": 8.31, "by_charge_with_fermi_level_at_valence_band_top_eV": {"+1": 5.63, "−1": 11.21}}, "rev-vdW-DF2": {"program": "VASP, shifted towards our DFT code", "charge": -1, "energy_eV": 7.46}, "agreement": {"on_the_sign": "they agree", "spread_eV": 0.92, "spread_as_percent_of_the_mean_size": 11}}, "explaining_quantities": {"about": "These are for the first supercell, and the charges that came out stable, except those whose energy is only an estimate. Each functional relaxes from the last one's structure, and stops once it's predicted to gain under 8 meV more (16 in r²SCAN, after its first step), so distances may be a few hundredths of an Å off its own minimum, or still the last one's. One k-point can split bonds that should be equal, by as much as 6% for a soft centre in a narrow gap, and so a splitting of that size doesn't show a real distortion. A guest's move off its site may be false too. Orbitals are Kohn–Sham ones at the supercell's one k-point, which misses the band edges, and count from that functional's own valence-band top with no correction for the cell's charge, so they aren't transition levels. The nearest atoms needn't all be bonded.", "host_band_edges_on_r²SCAN's_structure_with_the_mean_potentials_aligned": {"r²SCAN": {"valence_band_top_eV": 0.0, "conduction_band_bottom_eV": 4.17}, "HSE06": {"valence_band_top_eV": -0.7, "conduction_band_bottom_eV": 4.59}}, "host_static_permittivity_in_r²SCAN_principal_values": [27.3, 30.3, 32.2], "r²SCAN": {"moments_and_shares": "within VASP's atomic spheres", "nearest_atoms_of_the_replaced_atom_Å": {"O": [2.11, 2.11, 2.11, 2.11, 2.11, 2.11]}, "by_charge": {"+1": {"nearest_atoms_Å": {"O": [1.88, 1.88, 1.88, 1.89, 1.92, 1.93]}, "guest_off_its_site_Å": 0.01, "largest_move_of_a_host_atom_Å": 0.23, "the_cell's_moment_μB": 0, "highest_filled_orbital": {"eV": -0.04, "percent_on_the_guest": 0}, "lowest_empty_orbital": {"eV": 3.2, "percent_on_the_guest": 23}}, "-1": {"no_atom_moved_in_this_functional": true, "nearest_atoms_Å": {"O": [1.99, 2.04, 2.04, 2.27, 2.28, 2.3]}, "guest_off_its_site_Å": 0.13, "largest_move_of_a_host_atom_Å": 0.14, "the_cell's_moment_μB": 0, "highest_filled_orbital": {"eV": 0.96, "percent_on_the_guest": 24}, "lowest_empty_orbital": {"eV": 4.37, "percent_on_the_guest": 1}}}}, "HSE06": {"moments_and_shares": "Hirshfeld's and Voronoi's, in our DFT code", "nearest_atoms_of_the_replaced_atom_Å": {"O": [2.1, 2.1, 2.1, 2.1, 2.11, 2.11]}, "by_charge": {"+1": {"nearest_atoms_Å": {"O": [1.87, 1.87, 1.87, 1.87, 1.91, 1.92]}, "guest_off_its_site_Å": 0.0, "largest_move_of_a_host_atom_Å": 0.24, "the_cell's_moment_μB": 0, "highest_filled_orbital": {"eV": -0.04, "percent_on_the_guest": 0}, "lowest_empty_orbital": {"eV": 4.49, "percent_on_the_guest": 16}}, "-1": {"nearest_atoms_Å": {"O": [1.88, 1.93, 1.94, 2.41, 2.42, 2.45]}, "guest_off_its_site_Å": 0.24, "largest_move_of_a_host_atom_Å": 0.25, "the_cell's_moment_μB": 0, "highest_filled_orbital": {"eV": 1.2, "percent_on_the_guest": 27}, "lowest_empty_orbital": {"eV": 5.52, "percent_on_the_guest": 1}}}}, "DD-RSH-CAM": {"moments_and_shares": "Hirshfeld's and Voronoi's, in our DFT code", "nearest_atoms_of_the_replaced_atom_Å": {"O": [2.09, 2.09, 2.09, 2.09, 2.11, 2.11]}, "by_charge": {"+1": {"nearest_atoms_Å": {"O": [1.85, 1.85, 1.85, 1.85, 1.9, 1.91]}, "guest_off_its_site_Å": 0.0, "largest_move_of_a_host_atom_Å": 0.25, "the_cell's_moment_μB": 0, "highest_filled_orbital": {"eV": -0.05, "percent_on_the_guest": 0}, "lowest_empty_orbital": {"eV": 5.8, "percent_on_the_guest": 13}}, "-1": {"nearest_atoms_Å": {"O": [1.83, 1.87, 1.87, 2.51, 2.52, 2.53]}, "guest_off_its_site_Å": 0.32, "largest_move_of_a_host_atom_Å": 0.32, "the_cell's_moment_μB": 0, "highest_filled_orbital": {"eV": 1.57, "percent_on_the_guest": 33}, "lowest_empty_orbital": {"eV": 6.7, "percent_on_the_guest": 1}}}}}, "structure": {"host": {"relaxed_in": "r²SCAN", "relaxed_by": "our DFT code", "cell": {"a": 6.855, "b": 6.871, "c": 3.238}, "sites": [["Hf", "2a", 0, 0, 0], ["Zr", "2c", 0.5, 0, 0.5], ["O", "4g", 0.3043, 0, 0], ["O", "4j", 0, 0.1935, 0.5]], "starting_structure": "a calculated one from the Materials Project"}, "defect_in_r²SCAN": {"supercell_vectors_Å": [[6.855, -6.871, 0.0], [-6.855, -6.871, 0.0], [0.0, 0.0, -9.715]], "the_16_nearest_atoms_from_the_guest_by_charge_Å": {"+1": [["O", -1.25, 0.01, 1.41], ["O", -1.25, 0.01, -1.41], ["O", 1.25, 0.01, -1.41], ["O", 1.25, 0.01, 1.41], ["O", 0.0, -1.92, 0.0], ["O", 0.0, 1.93, 0.0], ["Zr", 0.0, 0.01, -3.22], ["Zr", 0.0, 0.01, 3.22], ["O", -3.44, -1.32, 0.0], ["O", 3.45, -1.32, 0.0], ["O", -3.44, 1.34, 0.0], ["O", 3.45, 1.33, 0.0], ["Hf", 0.0, -3.38, -1.62], ["Hf", 0.0, -3.38, 1.63], ["Hf", 0.0, 3.39, -1.62], ["Hf", -3.41, 0.01, -1.59]], "-1": [["O", 0.03, -1.99, 0.0], ["O", -1.27, 0.06, 1.59], ["O", -1.27, 0.06, -1.59], ["O", 1.47, 0.07, 1.73], ["O", 1.47, 0.07, -1.74], ["O", 0.04, 2.3, 0.0], ["Zr", 0.08, 0.12, 3.21], ["Zr", 0.08, 0.12, -3.21], ["O", -3.38, -1.22, 0.0], ["O", -3.35, 1.44, 0.0], ["Hf", 0.06, -3.32, 1.63], ["Hf", 0.06, -3.32, -1.63], ["O", 3.51, -1.22, 0.0], ["Hf", -3.35, 0.11, 1.61], ["Hf", -3.35, 0.11, -1.62], ["O", 3.49, 1.43, 0.0]]}}}, "notes": {"on all the methods": ["Charges from +1 to −1 were calculated, in a supercell of 72 atoms whose images lie 9.7 Å apart. There, at one mean-value k-point, away from Γ, VASP relaxed 26 defect structures with PBEsol, and then, with r²SCAN, the best at each charge that the defect held. A relaxation stops, often at its first step in the second functional, once it is predicted to gain under 4 meV more in the first or 8 meV in the second (16 after its first step), and that gain is counted. One that runs out of steps may have up to 50 meV left. The size correction (after Kumagai and Oba) uses a static permittivity of 27 to 32 by axis. Of the structures in PBEsol, 12 began from random distortions, at charges of +1, 0 and −1. Where PBEsol left other forms near the best there, the lowest few were relaxed in r²SCAN too. Last, two in PBEsol began from the best structure of a nearby charge. That stage found no clearly lower state that is counted.", "Only the nearest neighbours are listed, so longer bonds may be left out.", "Every value leaves out spin–orbit coupling, which in r²SCAN hardly changes the host's gap.", "The host was relaxed with its symmetry kept. On a coarser k-mesh that both codes took, VASP's gap with the supercell's PAW files differs from our DFT code's in HSE06 by −0.014 eV (−0.3%), and in DD-RSH-CAM by −0.007 eV (−0.1%).", "DD-RSH-CAM's share of exact exchange comes from the electronic permittivity in r²SCAN, and wasn't made self-consistent. Fitted to the screening in the random-phase approximation on r²SCAN's bands, its inverse range is 1.44 Å⁻¹.", "The search can still miss a lower structure. In 91 settled defects of a random sample, twelve further random starting structures at each charge that they held lowered the least energy at some Fermi level by over 0.1 eV in 11, in r²SCAN's first supercell. The median of those falls was 0.4 eV (17% of the gap), and the largest 1.9 eV. Counting unstable charges too, 27 of 424 states fell by over 0.1 eV. This record's values include no such further random structures.", "To scale any error here, 0.1 eV is 1.9% of this crystal's gap in HSE06. The tests and other runs of ours that the methods' notes cite mostly used earlier builds of the programs."], "on r²SCAN": ["Aligned by the mean electrostatic potential, HSE06's valence-band top lies 0.70 eV below r²SCAN's, and its conduction-band bottom 0.42 eV above r²SCAN's, whose gap is 4.17 eV with the supercell's settings. Unless it is said below, a deep level stays put while those edges move, so its depth changes by that edge's shift.", "With r²SCAN, VASP also relaxed the states that are stable or nearly so in a larger supercell, of 144 atoms whose images lie 13.7 Å apart, and corrected them likewise. That changed their energies by 0.00 eV at +1, +0.01 eV at 0 and −0.03 eV at −1. The results include those changes, while the structures are the first cell's. Any other charge takes the change of the nearest one that was repeated. Counting from the valence-band top, the first cell alone gave (+1/−1) at 2.71 eV.", "The level (+1/−1) takes more than one electron at once (negative U), and there the charge 0 lies 0.51 eV higher.", "At a charge of +1, it has 6 O at 1.88 to 1.93 Å, where Zr had 6 O at 2.10 Å. At a charge of −1, it has 6 O at 1.99 to 2.30 Å, where Zr had 6 O at 2.10 Å.", "These energies put the crystal 53 meV per atom above its competing phases of other formulas, so it is taken as level with them, which narrows the chemical potentials' range or fixes them.", "O₂ is taken as no richer than at 1000 K and 1 bar, and all else is at 0 K. With the Fermi level less than 1.56 eV above the valence-band top, or less than 1.45 eV below the conduction-band bottom, its energy is below zero, so it would form until it had pushed the Fermi level back. No growth is in equilibrium with so unstable a crystal. ", "HSE06 often makes so wide a gap too narrow, by a few tenths of an eV or, in the widest, by over 2 eV, so levels may lie further from one edge or both than is given, and one just inside the true gap may be missed. The edges' error also passes into the formation energies of charged states, and of those with a shallow or localised carrier.", "The chemical potentials rest on energies at 0 K in r²SCAN, by our DFT code, of the elements, the host and any competing phases, each relaxed within its symmetry and searched for lower magnetic states in small cells. Those phases were picked from lists of known and predicted crystals by earlier calculations and learned potentials' estimates, so one may have been missed. Unmeasured cells that seem to be only the host with a little of the guest weren't counted.", "The potentials depend on a compound of which our lists have no measured structure. If it isn't really so stable, the defect would usually cost less."], "on HSE06": ["Our DFT code then relaxed the perfect cell and three of the defect's structures in HSE06, on the same lattice. The perfect cell's atoms moved by up to 0.01 Å, which gained 0.09 eV, and the defect's structures were given the same moves beforehand. The valence-band top and the gap of 5.36 eV are HSE06's by our DFT code for the crystal's own cell, whose atoms were relaxed likewise, but on a k-mesh and with its symmetry kept. That widened the gap by 0.06 eV.", "At each structure's end our DFT code searched for a lower electronic state, with the net spin free. The atoms were held in that search, so it can miss a state that is lower only once they have moved. For the states that count it found none more than 0.03 eV lower.", "With r²SCAN, VASP also relaxed the states that are stable or nearly so in a larger supercell, of 144 atoms whose images lie 13.7 Å apart, and corrected them likewise. That changed their energies by 0.00 eV at +1, +0.01 eV at 0 and −0.03 eV at −1. HSE06 wasn't run in that cell, and its energies at those charges are given the same changes. Any other charge takes the change of the nearest one that was repeated.", "As the Fermi level rises through the gap, the defect's charge goes from +1 to −1. (+1/−1) lies 2.79 eV above the valence-band top and 2.57 eV below the conduction-band bottom. It takes more than one electron at once (negative U), and there the charge 0 lies 0.66 eV higher.", "Counting from the valence-band top, the study from r²SCAN's energies, in HSE06's gap of 5.30 eV on r²SCAN's structure, has (+1/−1) at 2.70 eV.", "At a charge of +1, it has 6 O at 1.87 to 1.92 Å, where Zr had 6 O at 2.10 Å. At a charge of −1, it has 3 O at 1.88 to 1.94 Å, where Zr had 6 O at 2.10 Å (of which 3 O are now 2.41 to 2.45 Å away).", "The defect's own relaxation in HSE06 gained 0.01 eV at +1, 0.01 eV at 0 and 0.10 eV at −1.", "HSE06 often makes so wide a gap too narrow, by a few tenths of an eV or, in the widest, by over 2 eV, so levels may lie further from one edge or both than is given, and one just inside the true gap may be missed."], "on DD-RSH-CAM": ["Our DFT code then relaxed the perfect cell and three of the defect's structures in DD-RSH-CAM, on the same lattice. The perfect cell's atoms moved by up to 0.02 Å, which gained 0.13 eV, and the defect's structures were given the same moves beforehand. The valence-band top and the gap of 6.52 eV are DD-RSH-CAM's by our DFT code for the crystal's own cell, whose atoms were relaxed likewise, but on a k-mesh and with its symmetry kept. That widened the gap by 0.09 eV. DD-RSH-CAM's share of exact exchange falls from 100% at short range to 22% at long range, which is the inverse of the crystal's electronic permittivity, and is half way between at 0.3 Å. Where a band edge is made of d levels whose shell isn't full, DD-RSH-CAM's gap can be far too wide: by 1 to 3 eV in the monoxides from MnO to NiO (Liu et al., 2020, J. Phys.: Condens. Matter 32, 015502). In our tests it is 0.7 eV too wide in TiO₂, whose shell is empty, and in LiCoO₂, whose cobalt has no moment, it is 6.5 eV where HSE06 gives 4.2.", "At each structure's end our DFT code searched for a lower electronic state, with the net spin free. The atoms were held in that search, so it can miss a state that is lower only once they have moved. For the states that count it found none more than 0.03 eV lower.", "With r²SCAN, VASP also relaxed the states that are stable or nearly so in a larger supercell, of 144 atoms whose images lie 13.7 Å apart, and corrected them likewise. That changed their energies by 0.00 eV at +1, +0.01 eV at 0 and −0.03 eV at −1. DD-RSH-CAM wasn't run in that cell, and its energies at those charges are given the same changes. Any other charge takes the change of the nearest one that was repeated.", "As the Fermi level rises through the gap, the defect's charge goes from +1 to −1. (+1/−1) lies 3.57 eV above the valence-band top and 2.95 eV below the conduction-band bottom. It takes more than one electron at once (negative U), and there the charge 0 lies 0.84 eV higher.", "Counting from the valence-band top, the study from r²SCAN's energies, in HSE06's gap of 5.3 eV, has (+1/−1) at 2.70 eV. That puts (+1/−1) 2.60 eV below HSE06's conduction-band bottom.", "At a charge of +1, it has 6 O at 1.85 to 1.91 Å, where Zr had 6 O at 2.09 Å. At a charge of −1, it has 3 O at 1.83 to 1.87 Å, where Zr had 6 O at 2.09 Å (of which 3 O are now 2.52 Å away), and lies 0.3 Å off the site.", "The defect's own relaxation in DD-RSH-CAM gained 0.02 eV at +1, 0.01 eV at 0 and 0.25 eV at −1."]}, "run_times": ["HSE06 single point, with a search for lower states, in our DFT code (72 atoms): 493 s on 8 vCPUs (AMD EPYC).", "HSE06 relaxation, with a search for lower states, in our DFT code, 4 runs (72 atoms): 308 to 1,242 s each on 8 vCPUs (AMD EPYC, Intel Xeon).", "HSE06 band edges of the host in our DFT code (6 atoms): 9 s on 16 vCPUs (AMD EPYC).", "HSE06 relaxation of the host's own cell in our DFT code (6 atoms): 38 s on 8 vCPUs (Intel Xeon).", "HSE06 band edges of the host in our DFT code (6 atoms): 15 s on 8 vCPUs (AMD EPYC).", "DD-RSH-CAM single point, with a search for lower states, in our DFT code (72 atoms): 762 s on 8 vCPUs (AMD EPYC).", "DD-RSH-CAM relaxation, with a search for lower states, in our DFT code, 4 runs (72 atoms): 475 to 1,983 s each on 8 vCPUs (AMD EPYC, Intel Xeon).", "DD-RSH-CAM band edges of the host in our DFT code (6 atoms): 15 s on 16 vCPUs (AMD EPYC).", "DD-RSH-CAM relaxation of the host's own cell in our DFT code (6 atoms): 37 s on 8 vCPUs (AMD EPYC).", "DD-RSH-CAM band edges of the host in our DFT code (6 atoms): 45 s on 8 vCPUs (Intel Xeon).", "HSE06 single point of a reference in our DFT code, 2 runs (2 atoms): 41 to 57 s each on 8 vCPUs (AMD EPYC).", "r²SCAN single point, with a search for lower states, in our DFT code, 3 runs (72 atoms): 51 to 73 s each on 8 vCPUs (AMD EPYC, Intel Xeon).", "r²SCAN single point of a reference in our DFT code, 2 runs (2 atoms): 6 to 8 s each on 8 vCPUs (AMD EPYC).", "G₀W₀ of the host in our DFT code (6 atoms): 7 s on 16 vCPUs (AMD EPYC).", "G₀W₀ of a doped supercell in our DFT code, 2 runs (72 atoms): 135 to 140 s each on 16 vCPUs (Intel Xeon)."]}